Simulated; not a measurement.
{"material": "Al0.67Sc0.33N with B on 8.33% of the cation sites, as a (0001) film at -3% biaxial strain", "wanted": "its permittivity, stiffness and piezoelectric constants", "series": ["Wurtzites with 4 B on cation sites, in a cell of 48 formula units, as a film at -3% strain: the host changes", "Al0.67Sc0.33N with 4 B on cation sites, in a cell of 48 formula units, as a film: the strain changes", "Al0.67Sc0.33N with 4 X on cation sites, in a cell of 48 formula units, as a film at -3% strain: the element X changes", "Al0.67Sc0.33N with n B on cation sites, in a cell of 48 formula units, as a film at -3% strain: the number n changes"], "method": "Plane-wave PAW DFT in our DFT code, at 0 K, in a neutral periodic cell of 48 formula units, Al28Sc16B4N48, with a smooth cutoff centred at 570 eV (510 in HSE06). Structures were searched with the learned potential PET-MAD, and relaxed on the forces of r²SCAN+rVV10. The cations are in one fixed quasi-random arrangement. The film is a bulk cell with no surfaces, whose plane is held at this strain from the same composition's stress-free wurtzite phase (positive is tensile). Its height is free. Values in r²SCAN, PBEsol and LDA are each relaxed again in that functional, on its own lattice. Gaps are between the last filled and the first empty level on four k-points that include Γ, after a search for lower electronic states, and HSE06's are on the r²SCAN+rVV10 structures. Optical permittivities and Born charges are by perturbation theory, on k-points that our DFT code refines. The ions' harmonic response, the stiffness and the Berry phases are by finite differences on the k-point (¼, ¼, ¼).", "definitions": "Permittivities are relative and at fixed strain, stiffnesses are at fixed field, and piezoelectric constants are the proper ones. All are those of one domain, with no part from moving walls, hopping defects or a change of phase. Axis 3 is c, from a cation to the anion that it bonds along c, and the tensors are averaged about it. d33f = e33/C33 and e31f = e31 − e33·C13/C33 are a clamped film's, kt² = e33²/(e33² + ε₀·ε33·C33), and the sound speed is the longitudinal one at open circuit. Stiffnesses are the slopes of the stress in the strained state, and C13 is that of σ3. The effective polar frequency is that at which one vibration with all the Born charges' strength would give the ions' part of the permittivity. The shifts are means along axis 3, for a field or a strain along it, and linearity is tested only there. Coordinations are Hoppe's effective ones.", "known_errors": ["Mean errors of r²SCAN+rVV10 against measurements at room temperature, with marks that were set beforehand: undoped wurtzites' stiffness, 5% on 15 values (mark 10%); undoped wurtzites' piezoelectric constants, 17% on 6 values (mark 20%); undoped wurtzites' static permittivity, 8% on 5 values (mark 15%); AlScN's stiffness, 5% on 14 values (mark 10%) and 8% on 6 changes with doping (mark 50%); AlScN's piezoelectric constants e, 10% on 11 values (mark 20%) and 22% on 2 changes with doping (mark 50%); AlScN's piezoelectric constants d, 13% on 7 values (mark 30%); d33 in wurtzite alloys other than AlScN, 57% on 4 values (mark 30%), which misses; their gain in d33, 37% on 6 changes with doping (mark 50%); AlN alloys' coupling, 36% on 7 values (mark 30%) and 65% on 2 changes with doping (mark 50%), which misses; AlN alloys' sound speed, 6% on 5 values (mark 7%) and 20% on 3 changes with doping (mark 50%); AlN alloys' static permittivity, 19% on 8 values (mark 20%); wurtzites' optical permittivity, 12% on 11 values (mark 10%) and 37% on 5 changes with doping (mark 50%), which misses.", "For AlN and its alloys alone, the sizes were off by these amounts: static permittivity −35 to +15% (9 values); constants e −13 to +24% (14 values); constants d −22 to +28% (9 values); coupling −4 to +94% (7 values); stiffness −16 to +14% (19 values); optical permittivity −6 to −3% (3 values).", "Most alloys' measured values are films' or resonators', and laboratories differ by up to about half, so that error may not all be the method's. Strained films, GaN's piezoelectric constants and hosts other than AlN, GaN and ZnO weren't checked against measurements.", "Against denser k-meshes, in three alloys, the semilocal permittivities, stiffnesses and e33 moved by 0.2% at most, and the shears' e by under 2%.", "In 8 polar cells VASP, along our DFT code's patterns of shifts, differed on average by 12.6% in the ions' part of ε33, 1.2% in e33 and 0.3% in C33.", "In 12 nitride alloys, the standard deviation between two or three quasi-random arrangements was 0 to 8% in e33, 1 to 12% in d33f and 0 to 5% in ε33."], "phases": {"wurtzite": {"static_permittivity_33": {"r²SCAN+rVV10": 13.64, "r²SCAN": 13.47, "PBEsol": 14.77, "LDA": 15.04}, "static_permittivity_11": {"r²SCAN+rVV10": 10.13, "r²SCAN": 10.1, "PBEsol": 10.85, "LDA": 10.86}, "optical_permittivity_33": {"r²SCAN+rVV10": 5.29, "r²SCAN": 5.27, "PBEsol": 5.81, "LDA": 5.78}, "optical_permittivity_11": {"r²SCAN+rVV10": 5.11, "r²SCAN": 5.09, "PBEsol": 5.58, "LDA": 5.56}, "e33_C_per_m2": {"r²SCAN+rVV10": 1.46, "r²SCAN": 1.49, "PBEsol": 1.53, "LDA": 1.47}, "e31_C_per_m2": {"r²SCAN+rVV10": -0.72, "r²SCAN": -0.69, "PBEsol": -0.72, "LDA": -0.77}, "e15_C_per_m2": {"r²SCAN+rVV10": -0.5, "r²SCAN": -0.47, "PBEsol": -0.45, "LDA": -0.45}, "d33f_pm_per_V": {"r²SCAN+rVV10": 5.81, "r²SCAN": 5.91, "PBEsol": 6.72, "LDA": 6.38}, "e31f_C_per_m2": {"r²SCAN+rVV10": -1.47, "r²SCAN": -1.44, "PBEsol": -1.55, "LDA": -1.6}, "thickness_coupling_kt2_percent": {"r²SCAN+rVV10": 6.6, "r²SCAN": 6.9, "PBEsol": 7.3, "LDA": 6.6}, "C33_GPa": {"r²SCAN+rVV10": 252, "r²SCAN": 252, "PBEsol": 228, "LDA": 231}, "C11_GPa": {"r²SCAN+rVV10": 318, "r²SCAN": 320, "PBEsol": 294, "LDA": 298}, "C12_GPa": {"r²SCAN+rVV10": 171, "r²SCAN": 169, "PBEsol": 160, "LDA": 162}, "C13_GPa": {"r²SCAN+rVV10": 128, "r²SCAN": 126, "PBEsol": 123, "LDA": 129}, "C44_GPa": {"r²SCAN+rVV10": 73, "r²SCAN": 74, "PBEsol": 69, "LDA": 71}, "sound_speed_along_c_km_per_s": {"r²SCAN+rVV10": 8.81, "r²SCAN": 8.85, "PBEsol": 8.44, "LDA": 8.35}, "gap_eV": {"r²SCAN+rVV10": 3.0, "r²SCAN": 2.99, "PBEsol": 2.56, "LDA": 2.56, "HSE06": 3.87}, "lattice_constants_A": {"r²SCAN+rVV10": [3.148, 5.095], "r²SCAN": [3.15, 5.111], "PBEsol": [3.154, 5.085], "LDA": [3.132, 5.032]}, "what_explains_them_in_r²SCAN+rVV10": {"c_over_a": 1.619, "mean_u": 0.3895, "least_and_most_buckling_of_a_column_A": [-0.13, 0.88], "volume_per_cation_site_A3": 21.86, "density_g_per_cm3": 3.466, "by_element": {"Al": {"coordination": 4.0, "bond_A": 1.88, "bader_charge_e": 2.5, "born_charge_11_33_e": [2.63, 2.73], "shift_against_N_pm_per_MV_per_cm": 0.26, "shift_against_N_pm_per_percent_of_strain": 0.69}, "Sc": {"coordination": 4.0, "bond_A": 2.062, "bader_charge_e": 1.88, "born_charge_11_33_e": [3.16, 3.28], "shift_against_N_pm_per_MV_per_cm": 0.5, "shift_against_N_pm_per_percent_of_strain": 1.41}, "B": {"coordination": 3.0, "bond_A": 1.498, "bader_charge_e": 2.25, "born_charge_11_33_e": [2.41, 2.41], "shift_against_N_pm_per_MV_per_cm": 0.26, "shift_against_N_pm_per_percent_of_strain": 0.44}, "N": {"coordination": 3.1, "bond_A": 1.823, "bader_charge_e": -2.27, "born_charge_11_33_e": [-2.79, -2.88]}}, "mean_stress_in_the_plane_GPa": -9.8, "effective_polar_frequency_11_33_per_cm": [613, 491], "ions'_part_of_the_permittivity_33": {"linear": 8.35, "between fields of ±1 MV/cm": 8.33}, "with_the_ions_clamped": {"e33_C_per_m2": -0.62, "C33_GPa": 413}, "ions'_part_of_e33_C_per_m2": {"linear": 2.09, "between strains of ±0.5%": 2.08}}}}, "changes": {"from": "Al0.67Sc0.33N with B on 8.33% of the cation sites, as a (0001) film at 0% biaxial strain", "the wurtzite phase's static permittivity along c": {"r²SCAN+rVV10": -3.22, "r²SCAN": -3.03, "PBEsol": -3.6, "LDA": -3.31, "methods_agree_on_the_sign": "yes"}, "the wurtzite phase's e33, in C/m²": {"r²SCAN+rVV10": -0.68, "r²SCAN": -0.55, "PBEsol": -0.81, "LDA": -1.11, "methods_agree_on_the_sign": "yes"}, "the wurtzite phase's d33 with its plane clamped, in pm/V": {"r²SCAN+rVV10": -5.15, "r²SCAN": -4.48, "PBEsol": -6.98, "LDA": -8.19, "methods_agree_on_the_sign": "yes"}, "the wurtzite phase's thickness coupling kt², in %": {"r²SCAN+rVV10": -7.0, "r²SCAN": -5.8, "PBEsol": -9.2, "LDA": -12.2, "methods_agree_on_the_sign": "yes"}, "the wurtzite phase's C33, in GPa": {"r²SCAN+rVV10": 56, "r²SCAN": 55, "PBEsol": 57, "LDA": 54, "methods_agree_on_the_sign": "yes"}}, "r²SCAN+rVV10_structure_of_the_wurtzite_phase": {"cell_A": [[9.443, 0.0, 0.0], [0.0, 10.904, 0.0], [0.0, 0.0, 10.19]], "fractional_positions": {"Al": "0.0040 0.0041 0.0006; 0.1703 0.2443 0.0139; 0.9995 0.1630 0.2536; 0.9978 0.0111 0.5101; 0.1536 0.2585 0.4920; 0.9933 0.1851 0.7532; 0.1689 0.9325 0.2572; 0.9941 0.4981 0.4969; 0.0047 0.6737 0.7348; 0.1640 0.9237 0.7533; 0.3373 0.1722 0.2657; 0.5088 0.4107 0.2555; 0.5126 0.2516 0.5030; 0.3374 0.5020 0.0216; 0.5034 0.7449 0.9976; 0.5170 0.9219 0.2637; 0.5125 0.7468 0.5161; 0.5089 0.9089 0.7499; 0.8378 0.2446 0.9937; 0.6771 0.1634 0.2611; 0.6790 0.9979 0.5068; 0.8313 0.2544 0.5061; 0.6709 0.1604 0.7510; 0.8499 0.9184 0.2652; 0.6825 0.4961 0.5118; 0.8290 0.7517 0.5066; 0.6801 0.6542 0.7578; 0.8431 0.9171 0.7527", "Sc": "0.1495 0.4254 0.2191; 0.0095 0.4764 0.9047; 0.1533 0.7475 0.0231; 0.1544 0.7577 0.4710; 0.3410 0.9983 0.0056; 0.5123 0.2578 0.0078; 0.3436 0.0026 0.4959; 0.3224 0.1762 0.7413; 0.5026 0.4208 0.7521; 0.3491 0.6806 0.2513; 0.3336 0.4914 0.4766; 0.3171 0.6626 0.7481; 0.6786 0.9903 0.0072; 0.8258 0.4207 0.2393; 0.8408 0.7289 0.0082; 0.6738 0.6665 0.2572", "B": "0.1625 0.4214 0.6846; 0.9549 0.6572 0.2767; 0.7885 0.3860 0.7640; 0.6179 0.5199 0.0146", "N": "0.0027 0.0031 0.1888; 0.1681 0.2313 0.1986; 0.9910 0.1704 0.4423; 0.1457 0.4155 0.4281; 0.0019 0.0170 0.6957; 0.1419 0.2833 0.6815; 0.0072 0.1702 0.9392; 0.1784 0.4110 0.0006; 0.9752 0.5448 0.2023; 0.1702 0.7679 0.2248; 0.9727 0.6581 0.4263; 0.1549 0.9411 0.4387; 0.0374 0.5057 0.6857; 0.1542 0.7680 0.6810; 0.0045 0.6587 0.9142; 0.1616 0.9211 0.9392; 0.3483 0.0056 0.2205; 0.5090 0.2451 0.2112; 0.3334 0.1902 0.4549; 0.5291 0.4122 0.4412; 0.3395 0.9907 0.7009; 0.5143 0.2453 0.6898; 0.3327 0.1760 0.9426; 0.5070 0.4413 0.9555; 0.3492 0.4965 0.2125; 0.5228 0.7717 0.1789; 0.3485 0.6758 0.4558; 0.5256 0.9059 0.4480; 0.3068 0.4748 0.6842; 0.5150 0.7389 0.7005; 0.3354 0.6630 0.9622; 0.5088 0.9008 0.9311; 0.6827 0.0001 0.2124; 0.8382 0.2406 0.1808; 0.6730 0.1628 0.4483; 0.8343 0.4137 0.4449; 0.6749 0.9961 0.6942; 0.8231 0.2632 0.6940; 0.6786 0.1618 0.9338; 0.8180 0.3921 0.9026; 0.6479 0.4994 0.1569; 0.8608 0.7538 0.2151; 0.6697 0.6601 0.4604; 0.8435 0.9169 0.4527; 0.7016 0.4877 0.6967; 0.8342 0.7497 0.6930; 0.6553 0.6392 0.9474; 0.8538 0.9088 0.9369"}}, "run_times": ["one phase's search with PET-MAD, and its r²SCAN+rVV10 relaxations in our DFT code, 2 runs (96 atoms): 232 to 321 s each on 8 vCPUs (AMD EPYC).", "one phase's r²SCAN+rVV10 relaxations in our DFT code as a clamped film, with starts and steps from PET-MAD (96 atoms): 201 s on 8 vCPUs (AMD EPYC).", "r²SCAN+rVV10 relaxations and responses to fields and strains, for 1 phase, in our DFT code (96 atoms): 796 s on 16 vCPUs (AMD EPYC).", "the phases relaxed again in r²SCAN, in our DFT code, with steps from PET-MAD (96 atoms): 112 s on 8 vCPUs (AMD EPYC).", "r²SCAN relaxations and responses to fields and strains, for 1 phase, in our DFT code (96 atoms): 561 s on 16 vCPUs (Intel Xeon).", "the phases relaxed again in PBEsol, in our DFT code, with steps from PET-MAD (96 atoms): 66 s on 8 vCPUs (AMD EPYC).", "PBEsol relaxations and responses to fields and strains, for 1 phase, in our DFT code (96 atoms): 406 s on 16 vCPUs (AMD EPYC).", "the phases relaxed again in LDA, in our DFT code, with steps from PET-MAD (96 atoms): 69 s on 8 vCPUs (AMD EPYC).", "LDA relaxations and responses to fields and strains, for 1 phase, in our DFT code (96 atoms): 314 s on 16 vCPUs (AMD EPYC).", "HSE06 single points in our DFT code, with a search for lower electronic states (96 atoms): 18 s on one H200."]}